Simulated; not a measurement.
{"formula": "TiPt3", "space_group": "P6_3/mmc", "property": "phonon spectrum", "method": {"name": "harmonic phonons by finite displacements in r²SCAN", "program": "The DFT code for the forces and phonopy 4.13 for the interpolation, with our own scripts for the force constants and sums", "known_error": "In our tests on crystals that r²SCAN makes metals without moments, the entropy at 298 K was typically 2% from the measured one and at worst 13% too low (13 crystals), the highest optical frequency at Γ, without any longitudinal shift, typically 4% and at worst 14% (14), and the zone's boundary wasn't tested."}, "notes": ["The force constants are from frozen waves at 4 distinct wavevectors, on a superlattice that is at least 11 Å across.", "The electrons are smeared by 0.15 eV, which weakens any anomaly that comes from the Fermi surface.", "The sums over the modes are given whether or not the crystal survives to each temperature, and leave out anharmonicity, thermal expansion and the electrons' part.", "The k-points can move a metal's low modes far: in our tests a denser mesh raised one by half in one metal, and made a large imaginary one real in another.", "An instability that the Fermi surface causes between the calculated wavevectors could be missed, as could a weak one to a uniform strain.", "The Debye temperature is that of a Debye spectrum with the same mean frequency, and can lie far from the usual one, which rests on the sound waves.", "The dispersion's lines are in the reciprocal axes of the conventional cell, and run from Γ up to the wave that doubles the primitive cell. A point with * is interpolated, which is least sure for the lowest branches, and can make a real mode imaginary.", "The values leave out spin–orbit coupling."], "structure": {"cell": {"a": 5.552, "c": 9.034}, "sites": [["Ti", "2a", 0, 0, 0], ["Ti", "2c", "1/3", "2/3", 0.25], ["Pt", "6g", 0.5, 0, 0], ["Pt", "6h", 0.8332, 0.6664, 0.25]], "relaxed_in": "r²SCAN", "starting_structure": "a calculated one from the Materials Project"}, "values": {"has_imaginary_modes": false, "highest_frequency_cm-1": 253, "optical_frequencies_at_gamma_cm-1": [50, 50, 64, 75, 75, 76, 76, 80, 88, 107, 107, 107, 107, 111, 111, 112, 124, 124, 125, 127, 127, 129, 139, 142, 142, 146, 146, 160, 160, 162, 173, 174, 174, 176, 176, 176, 181, 181, 181, 181, 188, 196, 197, 223, 245], "frequencies_at_zone_boundary_cm-1": {"A": [39, 39, 39, 39, 66, 66, 70, 70, 70, 70, 82, 82, 105, 105, 108, 108, 108, 108, 115, 115, 115, 115, 137, 137, 137, 137, 142, 142, 158, 158, 158, 158, 176, 176, 176, 176, 177, 177, 177, 177, 177, 177, 195, 195, 202, 202, 219, 219], "M": [64, 68, 68, 70, 70, 73, 74, 92, 92, 93, 95, 102, 105, 107, 109, 112, 113, 119, 122, 125, 127, 133, 135, 136, 136, 139, 140, 150, 152, 155, 160, 162, 165, 174, 175, 178, 181, 184, 185, 190, 191, 201, 202, 208, 229, 231, 242, 253], "L": [66, 66, 71, 71, 78, 78, 81, 81, 84, 84, 96, 96, 108, 108, 110, 110, 124, 124, 125, 125, 129, 129, 134, 134, 142, 142, 143, 143, 152, 152, 155, 155, 175, 175, 179, 179, 182, 182, 187, 187, 199, 199, 200, 200, 225, 225, 252, 252]}, "dispersion_cm-1": {"(ζ, 0, 0)": {"ζ = 0": [0, 0, 0, 50, 50, 64, 75, 75, 76, 76, 80, 88, 107, 107, 107, 107, 111, 111, 112, 124, 124, 125, 127, 127, 129, 139, 142, 142, 146, 146, 160, 160, 162, 173, 174, 174, 175, 176, 176, 181, 181, 181, 181, 188, 196, 197, 223, 245], "ζ = 1/4*": [39, 42, 57, 69, 71, 71, 78, 81, 84, 84, 88, 95, 100, 105, 107, 108, 111, 112, 116, 124, 126, 129, 133, 134, 136, 137, 147, 150, 151, 158, 160, 166, 166, 169, 175, 177, 178, 179, 180, 187, 191, 191, 197, 198, 201, 215, 231, 237], "ζ = 1/2": [64, 68, 68, 70, 70, 73, 74, 92, 92, 93, 95, 102, 105, 107, 109, 112, 113, 119, 122, 125, 127, 133, 135, 136, 136, 139, 140, 150, 152, 155, 160, 162, 165, 174, 175, 178, 181, 184, 185, 190, 191, 201, 202, 208, 229, 231, 242, 253]}, "(ζ, ζ, 0)": {"ζ = 0": [0, 0, 0, 50, 50, 64, 75, 75, 76, 76, 80, 88, 107, 107, 107, 107, 111, 111, 112, 124, 124, 125, 127, 127, 129, 139, 142, 142, 146, 146, 160, 160, 162, 173, 174, 174, 175, 176, 176, 181, 181, 181, 181, 188, 196, 197, 223, 245], "ζ = 1/3*": [67, 70, 70, 78, 83, 83, 84, 84, 90, 91, 93, 93, 102, 103, 103, 106, 125, 126, 126, 128, 128, 134, 134, 134, 140, 140, 149, 151, 151, 152, 158, 167, 170, 170, 172, 172, 172, 191, 192, 192, 204, 204, 219, 226, 226, 234, 234, 235], "ζ = 1/2": [64, 68, 68, 70, 70, 73, 74, 92, 92, 93, 95, 102, 105, 107, 109, 112, 113, 119, 122, 125, 127, 133, 135, 136, 136, 139, 140, 150, 152, 155, 160, 162, 165, 174, 175, 178, 181, 184, 185, 190, 191, 201, 202, 208, 229, 231, 242, 253]}, "(0, 0, ζ)": {"ζ = 0": [0, 0, 0, 50, 50, 64, 75, 75, 76, 76, 80, 88, 107, 107, 107, 107, 111, 111, 112, 124, 124, 125, 127, 127, 129, 139, 142, 142, 146, 146, 160, 160, 162, 173, 174, 174, 175, 176, 176, 181, 181, 181, 181, 188, 196, 197, 223, 245], "ζ = 1/4*": [21, 21, 45, 48, 48, 64, 71, 71, 72, 74, 74, 96, 108, 108, 109, 109, 110, 110, 111, 111, 119, 119, 131, 131, 135, 141, 141, 143, 151, 151, 160, 160, 174, 174, 174, 176, 176, 178, 179, 179, 179, 179, 183, 187, 197, 200, 216, 240], "ζ = 1/2": [39, 39, 39, 39, 66, 66, 70, 70, 70, 70, 82, 82, 105, 105, 108, 108, 108, 108, 115, 115, 115, 115, 137, 137, 137, 137, 142, 142, 158, 158, 158, 158, 176, 176, 176, 176, 177, 177, 177, 177, 177, 177, 195, 195, 202, 202, 219, 219]}}, "density_of_states": {"bin_width_cm-1": 20, "percent_of_modes": [0, 1, 2, 12, 10, 13, 15, 11, 12, 13, 5, 4, 2]}, "mean_frequency_cm-1": 139, "mean_frequency_by_element_cm-1": {"Ti": 198, "Pt": 119}, "debye_temperature_of_the_mean_frequency_K": 267, "widest_gap_cm-1": 0, "zero_point_energy_meV_per_atom": 25.8, "vibrational_free_energy_meV_per_atom": {"50 K": 25, "100 K": 21, "200 K": -1, "298 K": -35, "600 K": -181, "1000 K": -434}, "vibrational_entropy_J_per_K_mol_atoms": {"50 K": 4.1, "100 K": 13.5, "200 K": 27.9, "298 K": 37.2, "600 K": 54.3, "1000 K": 67.0}, "isochoric_heat_capacity_J_per_K_mol_atoms": {"50 K": 8.9, "100 K": 17.9, "200 K": 22.8, "298 K": 23.9, "600 K": 24.7, "1000 K": 24.8}, "isochoric_specific_heat_at_298_K_J_per_g_K": 0.151, "mean_on_site_force_constant_N_per_m": {"Ti": 112, "Pt": 181}, "rms_displacement_along_one_axis_at_298_K_Å": {"Ti": 0.069, "Pt": 0.063}, "rms_displacement_along_one_axis_at_0_K_Å": {"Ti": 0.043, "Pt": 0.029}, "rms_displacement_by_axis_at_298_K_Å": {"Ti": {"c": 0.07, "perpendicular to c": 0.069}, "Pt": {"c": 0.064, "perpendicular to c": 0.063}}}, "ground_state": {"method": "r²SCAN", "program": "dft", "energy_above_hull_meV_per_atom": 0, "magnetic_order": "none"}, "notes_on_the_results": {"notes": ["The zone's boundary is listed only where a wave doubles the cell. The softest mode there has 95% of its kinetic energy on Pt, and moves the atoms mostly perpendicular to c. Pt moves furthest.", "The spectrum has no gap wider than 6 cm⁻¹."]}, "run_times": {"this_property": ["r²SCAN single point, 29 runs: from 22 s (16 atoms, 600 k-points) to 8.2 min (32 atoms, 300 k-points) on 16 vCPUs, summing to 89 min.", "phonopy, phonon spectrum and thermal properties from given force constants (16 atoms): 2 s on 4 vCPUs (AMD EPYC).", "phonopy, phonon density of states from given force constants (16 atoms): 2 s on 4 vCPUs (AMD EPYC).", "phonopy, phonon dispersion from given force constants (16 atoms): 2 s on 4 vCPUs (AMD EPYC).", "Together these used 24 vCPU-hours."]}}